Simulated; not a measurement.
{"formula": "Ti3IrGa2", "space_group": "P4/mmm", "property": "optical response and colour of a metal", "method": {"name": "r²SCAN", "program": "dft", "known_error": "In our tests on 21 metals, its reflectance near 633 nm missed the measured one by 4 percentage points in the median, but by 19 to 28 in copper, TiN and AuAl₂, and in an earlier test by 38 in VN."}, "notes": ["The spectrum is that of independent particles, without local fields or spin–orbit coupling. The free electrons' damping isn't calculated, but taken as 0.1 eV. The transitions between bands are smeared by 0.1 eV, and their lifetimes, which would smooth peaks and dips, are left out.", "A reflectance is a flat surface's at normal incidence, and the colour is that of its mirror reflection in daylight. They and ε are means over polarisations. The film is free-standing and has that mean ε, and the sunlight is AM1.5G. The sphere is far smaller than the wavelength, and a value for a range is a mean over photon energy.", "These are the figures of the magnetic order that is given, and can change much with that order. The plasma energy and colour can be far off if the moments are false.", "The lowest plasmon is taken as the first energy at which ε₁ rises through zero with an ε₂ under 2, or under 5 if that zero is sharp. The strongest peak of energy loss can lie far higher. Over 8 eV ε₁ often grazes zero, so the plasmon can be many eV wide, and another zero could have counted. Its energy hasn't been tested against measurement."], "caution": "The crystal's structure or ground state is in some doubt; see the notes after the results.", "values": {"unscreened_plasma_energy_of_free_electrons_eV": 4.07, "least_unscreened_plasma_energy_over_polarisations_eV": 3.5, "polarisation_of_plasmon_and_onset": "across c", "lowest_plasmon_eV": 15.16, "interband_onset_eV": null, "reflectance_percent": {"450 nm": 50, "550 nm": 54, "633 nm": 57, "650 nm": 57}, "permittivity_at_633_nm": {"ε1": -1.5, "ε2": 24}, "interband_ε2": {"0.5 eV": 61, "0.75 eV": 48, "1 eV": 39, "1.25 eV": 33, "1.5 eV": 28, "2 eV": 23, "3 eV": 15, "5 eV": 10}, "plasmonic_quality_−ε1/ε2_at_633_nm": 0.06, "colour_CIELAB": {"L*": 79, "a*": 1, "b*": 4, "C*": 4}, "sunlight_absorbed_by_an_opaque_piece_percent": 41, "daylight_through_a_10_nm_film_percent": 22, "width_of_hyperbolic_range_eV": 0.0, "absorption_of_a_small_sphere_in_water_um2_per_um3": {"400 to 700 nm": 14, "700 to 1350 nm": 4.7}, "mean_interband_ε2_from_800_to_2500_nm": 40}, "structure": {"cell": {"a": 3.314, "c": 8.406}, "sites": [["Ti", "1a", 0, 0, 0], ["Ti", "2g", 0, 0, 0.3365], ["Ir", "1d", 0.5, 0.5, 0.5], ["Ga", "2h", 0.5, 0.5, 0.1734]], "relaxed_in": "r²SCAN", "starting_structure": "a calculated one from the Alexandria database"}, "ground_state": {"method": "r²SCAN", "program": "dft", "energy_above_hull_meV_per_atom": 106, "magnetic_order": "ferrimagnetic", "kind_of_order_is_decided_in_this_method": false}, "notes_on_the_results": {"notes": ["The free electrons' plasma energy is 4.07 eV (4.3 across c and 3.5 along c). The plasmon is given for light polarised across c, where the crystal conducts best. That polarisation's ε₁ first rises through zero at 2.07 eV, but with an ε₂ of 19 that is too damped to count as a plasmon. The lowest zero that is sharp, or has little loss, is the plasmon at 15.16 eV.", "For light polarised across c, the ε₂ of the transitions between bands is already over 1 at 0.3 eV, the lowest energy that is looked at, so no onset is given. A clear window, in which it stays under 1 just above the plasmon, is looked for only where the plasmon lies under 5 eV.", "At 633 nm, depending on the polarisation, it reflects 54% across c and 62% along c, a contrast of 8 points.", "The absorption of a small sphere of it in water has no strong, clear peak between 0.5 and 5 eV, but rises to 51 μm² per μm³ by 5 eV. The sphere's plasmon needs ε₁ near −3.5 and a small ε₂.", "From 2.07 eV to 3.30 eV, ε₁ is negative for one polarisation and positive for another, and that is the widest of several such stretches. But to count as hyperbolic it has to be larger in size than ε₂ in both, and no such range is 0.05 eV wide. Within that stretch it comes nearest at 2.97 eV, where ε is 1.9 + 15i across c and −1.9 + 15i along c.", "The remaining notes are on the crystal's structure and ground state.", "DFT often gives a metal weak moments that the real one lacks, so this one's may not be real."]}, "run_times": {"this_property": ["r²SCAN single point with independent-particle optics (6 atoms, 972 k-points, 90 bands, k·p interpolation between the k-points, spin-polarised): 2.5 min on 4 vCPUs (Intel Xeon)."]}}